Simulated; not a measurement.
{"formula": "CsTe2O6", "space_group": "R-3m", "property": "band gap under pressure", "method": {"name": "r²SCAN, from cells of slightly less and more volume with the shape and atoms relaxed, at 0 K", "program": "dft", "known_error": "In our tests of r²SCAN on nine mostly stiff crystals without moments, the gap's dE/d ln V was on average 1.0 eV from the measured one and its dE/dP 7 meV per GPa, though a soft crystal's error per GPa can be many times that."}, "notes": ["The slopes leave out spin–orbit coupling, which can change them."], "values": {"gap_slope_with_pressure_meV_per_GPa": 30.0, "gap_slope_with_log_volume_eV": -3.48, "least_direct_gap_slope_with_log_volume_eV": -3.34, "hydrostatic_bulk_modulus_GPa": 116}, "structure": {"cell": {"a": 7.317, "c": 18.374}, "sites": [["Cs", "6c", 0, 0, 0.3772], ["Te", "3a", 0, 0, 0], ["Te", "9d", 0.5, 0, 0.5], ["O", "18h", 0.1299, 0.8701, 0.1851], ["O", "18h", 0.1363, 0.8637, 0.9348]], "relaxed_in": "r²SCAN", "starting_structure": "a measured one from the Crystallography Open Database"}, "ground_state": {"method": "r²SCAN", "program": "dft", "energy_above_hull_meV_per_atom": 0, "band_gap_eV": 0.97, "band_gap_with_spin_orbit_eV": 0.97, "magnetic_order": "none"}, "notes_on_the_results": {"notes": ["With 2% less and more volume (steps of 0.02 in ln V), and the shape and atoms relaxed, the pressure changes by +2.41 and −2.23 GPa, which is a bulk modulus of 116 GPa. Each 1% of volume changes a by 0.32% and c by 0.36%.", "The r²SCAN gap changes by +75 meV when squeezed and by −64 meV when stretched, so dE/d ln V is −3.48 eV and dE/dP is 30.0 meV per GPa.", "The least direct gap changes by +72 meV when squeezed and by −62 meV when stretched, so its dE/d ln V is −3.34 eV and its dE/dP is 28.8 meV per GPa.", "The remaining notes are on the crystal's structure and ground state.", "At its size, the gap in r²SCAN is typically 20 to 40% too narrow, by our tests, and can be under half the real one."]}, "run_times": {"this_property": ["r²SCAN relaxation in a fixed cell, 5 runs (18 atoms, 5×5×5 k-mesh): from 6 s (2 steps) to 15 s (5 steps) on 16 vCPUs, summing to 58 s.", "r²SCAN single point with band energies, 3 runs (18 atoms, bands at 15 k-points): from 12 s (3×3×3 k-mesh) to 14 s (50 k-points) on 4 vCPUs (AMD EPYC), summing to 39 s.", "Together these used 18 vCPU-minutes."]}}